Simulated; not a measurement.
{"material": "amorphous AlErO₃ on monolayer MoTe₂", "family": "amorphous insulators on monolayer channels", "design": {"channel": "MoTe2", "host": "Al", "guest": "Er", "share": 0.5, "nitrogen": 0}, "what": "one cell of amorphous AlErO₃", "formula": "Al22Er22O66", "method": "Quenched from the melt with the learned potential PET-MAD, which also gave the vibrations, and relaxed with its cell in r²SCAN (our DFT code). The gap with vibrations is from one snapshot, so its difference from the gap at rest is noisy. A gap is at Γ. It passes over one filled level for every 20 anions, and up to as many empty ones that are spread over fewer than ten atoms. The optical permittivity is from r²SCAN in VASP.", "check_against_measurements": {"summary": "This method failed its check, against 20 barriers for holes by photoemission on MoS₂ and WS₂ of one or more layers. A change of insulator was 1.31 eV off (root mean square), where 0.5 was allowed and predicting no change gives 1.28. The values were 1.0 eV off, and the worst, one each of TiO₂ and ZnO, 2.5 eV. Three changes of channel on silica were 0.95 eV off, against 0.57. Six conduction edges by internal photoemission were from 0.4 eV too low to 1.4 eV too high. These figures are from before hydrogen was tethered to the anions in the melt. The channel's gap, which the barrier for electrons subtracts, is unchecked, as are the density, the permittivity and the bonds.", "properties": {}}, "known_limit": "Where our DFT code holds a lanthanide's 4f shell in the core, it uses pslibrary's PAW files with an added f projector. That projector was set by agreement with VASP, so a repeat in VASP isn't wholly independent.", "caveats": ["The learned potential treated Er as Y. DFT has Er with its 4f shell in the core, so the edges leave out any 4f levels.", "By our own rule, a cell is partly crystallised if its cations' strongest Bragg peak is over half a perfect crystal's. Glassy ones have 0.15 to 0.4 of it, and some lie between.", "The hybrid's gaps of these glasses can miss those of real films by about 2 eV either way. Silica's is 9.9 eV against a measured 8.9 (Afanas'ev and Stesmans, 2000)."], "quench_ps": 13.8, "partly_crystallised": false, "density_g_cm3": 6.337, "optical_permittivity_zz": 3.277, "gap_ev": {"r2scan": 4.525, "hse06": 5.559, "dielectric_dependent_pbe0": 6.823, "dielectric_dependent_pbe0_with_vibrations": 6.444}, "cations": {"Al": {"anions_around": 4.545, "median_bond_angstrom": 1.797}, "Er": {"anions_around": 6.682, "median_bond_angstrom": 2.28}}, "largest_force_left_ev_angstrom": 0.032, "structure_from_learned_potential": {"lattice_angstrom": [[11.309, 0.0, 0.0], [0.0, 11.309, 0.0], [0.0, 0.0, 11.309]], "sites_fractional": [["O", 0.3214, 0.1171, 0.2644], ["O", 0.8812, 0.5112, 0.9467], ["O", 0.5092, 0.6451, 0.1536], ["Er", 0.7329, 0.3281, 0.2671], ["O", 0.3961, 0.8549, 0.2675], ["Al", 0.2966, 0.3128, 0.5286], ["O", 0.9279, 0.8816, 0.189], ["O", 0.1267, 0.7464, 0.2395], ["O", 0.8771, 0.9496, 0.8138], ["Er", 0.0572, 0.8159, 0.6118], ["O", 0.3538, 0.3937, 0.4025], ["Al", 0.8894, 0.2746, 0.7425], ["O", 0.3951, 0.2648, 0.8881], ["O", 0.8986, 0.2323, 0.3405], ["Al", 0.2042, 0.1236, 0.1615], ["O", 0.1362, 0.5167, 0.3521], ["Al", 0.2363, 0.2195, 0.884], ["Er", 0.8451, 0.5701, 0.7536], ["Al", 0.622, 0.2639, 0.7896], ["Al", 0.4075, 0.2032, 0.7334], ["Al", 0.2648, 0.5269, 0.4422], ["O", 0.4678, 0.6441, 0.6924], ["O", 0.3918, 0.9939, 0.4472], ["Al", 0.0882, 0.6666, 0.3693], ["O", 0.0703, 0.4642, 0.1168], ["O", 0.0067, 0.9899, 0.0132], ["O", 0.8707, 0.9906, 0.3728], ["O", 0.7229, 0.0034, 0.5944], ["O", 0.6367, 0.2492, 0.9412], ["O", 0.8713, 0.4808, 0.2774], ["O", 0.6359, 0.4603, 0.3849], ["Al", 0.6381, 0.7343, 0.1852], ["O", 0.5555, 0.1375, 0.7278], ["O", 0.0131, 0.6721, 0.7537], ["O", 0.4831, 0.0341, 0.1131], ["O", 0.1176, 0.9016, 0.7978], ["Er", 0.8413, 0.139, 0.4974], ["Er", 0.9154, 0.5951, 0.1115], ["Er", 0.2055, 0.0487, 0.4223], ["O", 0.7092, 0.7708, 0.7558], ["Er", 0.8326, 0.8759, 0.0084], ["O", 0.7441, 0.3168, 0.7024], ["O", 0.5364, 0.5295, 0.9192], ["O", 0.0971, 0.1477, 0.8269], ["O", 0.1648, 0.2313, 0.4982], ["Er", 0.0973, 0.5192, 0.6599], ["O", 0.7247, 0.6481, 0.0827], ["Al", 0.6001, 0.5507, 0.0527], ["Er", 0.3624, 0.9692, 0.9727], ["O", 0.5713, 0.805, 0.5433], ["O", 0.8673, 0.8261, 0.5776], ["O", 0.5121, 0.3615, 0.7258], ["O", 0.6709, 0.2266, 0.4682], ["Er", 0.9363, 0.0976, 0.1911], ["Al", 0.0777, 0.8718, 0.1214], ["O", 0.9644, 0.1892, 0.6364], ["Er", 0.3092, 0.7153, 0.1722], ["Al", 0.1244, 0.1761, 0.6585], ["Al", 0.7685, 0.2002, 0.0042], ["O", 0.8582, 0.2772, 0.1059], ["O", 0.2558, 0.5972, 0.0221], ["O", 0.6886, 0.5725, 0.6108], ["Er", 0.1498, 0.7248, 0.904], ["Er", 0.3988, 0.7974, 0.459], ["O", 0.5937, 0.0012, 0.3254], ["Er", 0.3909, 0.4737, 0.825], ["O", 0.4159, 0.2216, 0.5681], ["O", 0.939, 0.7164, 0.3718], ["O", 0.224, 0.8541, 0.0527], ["Er", 0.9907, 0.352, 0.9663], ["Al", 0.3448, 0.7238, 0.7291], ["O", 0.2917, 0.8294, 0.6246], ["O", 0.2593, 0.127, 0.0176], ["Al", 0.435, 0.005, 0.2793], ["O", 0.0916, 0.2273, 0.1724], ["O", 0.7717, 0.0553, 0.0672], ["O", 0.8683, 0.2096, 0.882], ["Al", 0.2216, 0.4516, 0.0653], ["Al", 0.6082, 0.6998, 0.657], ["Er", 0.5481, 0.0854, 0.5346], ["Al", 0.7887, 0.8943, 0.695], ["Al", 0.2551, 0.9488, 0.7269], ["Al", 0.0182, 0.0134, 0.86], ["O", 0.9968, 0.7516, 0.022], ["O", 0.2626, 0.4577, 0.5839], ["O", 0.1556, 0.6641, 0.513], ["Er", 0.4821, 0.2583, 0.0707], ["Al", 0.9703, 0.87, 0.339], ["O", 0.5991, 0.4196, 0.1393], ["O", 0.3484, 0.3957, 0.138], ["Er", 0.8026, 0.5834, 0.4322], ["O", 0.17, 0.0302, 0.6184], ["O", 0.2493, 0.2628, 0.7169], ["O", 0.2471, 0.6115, 0.7724], ["O", 0.664, 0.8737, 0.127], ["Al", 0.6363, 0.0285, 0.1633], ["Er", 0.6105, 0.3891, 0.5619], ["O", 0.9231, 0.5283, 0.5721], ["O", 0.3566, 0.6286, 0.3631], ["O", 0.6339, 0.1883, 0.1814], ["Er", 0.7195, 0.8747, 0.4301], ["O", 0.3385, 0.0617, 0.7947], ["O", 0.687, 0.7176, 0.3298], ["Er", 0.0327, 0.3681, 0.2889], ["Er", 0.4705, 0.4825, 0.2783], ["O", 0.0884, 0.8942, 0.4357], ["O", 0.1896, 0.3638, 0.938], ["O", 0.1178, 0.0043, 0.2228], ["O", 0.9799, 0.3977, 0.7679], ["O", 0.3366, 0.8286, 0.8416]]}, "structure_after_r2scan": {"lattice_angstrom": [[10.866, -0.267, -0.403], [-0.267, 11.365, 0.269], [-0.403, 0.269, 11.335]], "sites_fractional": [["O", 0.3313, 0.1172, 0.2688], ["O", 0.8814, 0.5233, 0.9406], ["O", 0.509, 0.6409, 0.1485], ["Er", 0.7415, 0.3387, 0.2511], ["O", 0.389, 0.8564, 0.2784], ["Al", 0.2954, 0.3156, 0.5498], ["O", 0.921, 0.8637, 0.1878], ["O", 0.1202, 0.7203, 0.2254], ["O", 0.8699, 0.9447, 0.8169], ["Er", 0.0493, 0.772, 0.5783], ["O", 0.3956, 0.4027, 0.4443], ["Al", 0.8764, 0.2821, 0.7399], ["O", 0.3863, 0.2639, 0.8866], ["O", 0.8899, 0.2307, 0.3349], ["Al", 0.2039, 0.1115, 0.165], ["O", 0.1502, 0.5003, 0.3652], ["Al", 0.2211, 0.2275, 0.888], ["Er", 0.8446, 0.5771, 0.7472], ["Al", 0.6223, 0.2798, 0.7907], ["Al", 0.4012, 0.1953, 0.7391], ["Al", 0.2878, 0.5319, 0.4573], ["O", 0.4585, 0.6479, 0.6821], ["O", 0.4045, 0.9905, 0.4529], ["Al", 0.0992, 0.6466, 0.3619], ["O", 0.0701, 0.453, 0.12], ["O", 0.0012, 0.9948, 0.0188], ["O", 0.8951, 0.9884, 0.3719], ["O", 0.7269, 0.9932, 0.5909], ["O", 0.6246, 0.273, 0.9432], ["O", 0.8883, 0.4903, 0.2786], ["O", 0.6525, 0.452, 0.3733], ["Al", 0.6452, 0.733, 0.1794], ["O", 0.5605, 0.1429, 0.7421], ["O", 0.0232, 0.6729, 0.7539], ["O", 0.4728, 0.0389, 0.1099], ["O", 0.1274, 0.9117, 0.8235], ["Er", 0.8354, 0.1323, 0.4858], ["Er", 0.9303, 0.6004, 0.1068], ["Er", 0.2258, 0.0704, 0.4377], ["O", 0.7165, 0.7485, 0.7449], ["Er", 0.8214, 0.8764, 0.0085], ["O", 0.7349, 0.3475, 0.7008], ["O", 0.5283, 0.5293, 0.9108], ["O", 0.0815, 0.1511, 0.8204], ["O", 0.152, 0.2489, 0.4884], ["Er", 0.1057, 0.5141, 0.6762], ["O", 0.7303, 0.6534, 0.081], ["Al", 0.5951, 0.5547, 0.0466], ["Er", 0.3504, 0.9683, 0.9688], ["O", 0.5653, 0.7999, 0.5255], ["O", 0.8634, 0.8194, 0.5739], ["O", 0.494, 0.3522, 0.7067], ["O", 0.6608, 0.2178, 0.486], ["Er", 0.9319, 0.0936, 0.1952], ["Al", 0.0704, 0.8666, 0.1131], ["O", 0.9429, 0.2109, 0.6278], ["Er", 0.3156, 0.7174, 0.1733], ["Al", 0.1043, 0.1848, 0.6528], ["Al", 0.7537, 0.2069, 0.0119], ["O", 0.864, 0.2845, 0.105], ["O", 0.2442, 0.6011, 0.0348], ["O", 0.6841, 0.5696, 0.5893], ["Er", 0.154, 0.7266, 0.9055], ["Er", 0.3658, 0.7983, 0.4641], ["O", 0.6094, 0.0019, 0.3142], ["Er", 0.3867, 0.4668, 0.8009], ["O", 0.3819, 0.1857, 0.573], ["O", 0.9688, 0.7261, 0.3929], ["O", 0.2213, 0.8556, 0.0596], ["Er", 0.9768, 0.3643, 0.965], ["Al", 0.3552, 0.7294, 0.7505], ["O", 0.2818, 0.8358, 0.6487], ["O", 0.2482, 0.1286, 0.0195], ["Al", 0.4407, 0.0032, 0.2875], ["O", 0.0968, 0.2114, 0.1956], ["O", 0.7686, 0.0556, 0.0623], ["O", 0.8451, 0.2232, 0.8811], ["Al", 0.2214, 0.4515, 0.0667], ["Al", 0.6045, 0.6908, 0.6363], ["Er", 0.5495, 0.0781, 0.5646], ["Al", 0.7947, 0.881, 0.6915], ["Al", 0.2306, 0.9594, 0.7176], ["Al", 0.0166, 0.0097, 0.8661], ["O", 0.9904, 0.7593, 0.0085], ["O", 0.271, 0.4607, 0.599], ["O", 0.1975, 0.6639, 0.4982], ["Er", 0.4744, 0.2581, 0.0696], ["Al", 0.0055, 0.8801, 0.3319], ["O", 0.594, 0.4227, 0.1362], ["O", 0.3461, 0.3872, 0.1486], ["Er", 0.8087, 0.5852, 0.4233], ["O", 0.1408, 0.0432, 0.6137], ["O", 0.2376, 0.2693, 0.713], ["O", 0.251, 0.609, 0.7845], ["O", 0.6502, 0.8732, 0.1152], ["Al", 0.633, 0.0265, 0.1542], ["Er", 0.5978, 0.3871, 0.5443], ["O", 0.9457, 0.5642, 0.5699], ["O", 0.3728, 0.6253, 0.357], ["O", 0.6461, 0.1905, 0.163], ["Er", 0.72, 0.8727, 0.4244], ["O", 0.3361, 0.0549, 0.7909], ["O", 0.702, 0.7187, 0.3254], ["Er", 0.0431, 0.3562, 0.2923], ["Er", 0.4725, 0.4821, 0.2761], ["O", 0.1352, 0.8933, 0.4393], ["O", 0.1825, 0.3691, 0.9366], ["O", 0.112, 0.9871, 0.2282], ["O", 0.9744, 0.4058, 0.7682], ["O", 0.36, 0.8066, 0.8787]]}, "run_times": ["r²SCAN and HSE06 on the channel in our DFT code, 2 runs (3 to 12 atoms): 17 to 235 s each on 16 vCPUs (AMD EPYC, Intel Xeon).", "melt, quench and vibrations of the glass with PET-MAD, 6 runs (110 atoms): 2,322 to 3,211 s each on 4 vCPUs (AMD EPYC).", "r²SCAN relaxation of the glass in our DFT code, 6 runs (110 atoms): 105 to 1,560 s each on 16 vCPUs (AMD EPYC, Intel Xeon).", "levels of the glass in our DFT code, once with HSE06 and twice with dielectric-dependent PBE0, 6 runs (110 atoms): 203 to 401 s each on 16 vCPUs (AMD EPYC, Intel Xeon).", "melt and quench of the film with PET-MAD, 16 runs (162 atoms): 2,057 to 3,717 s each on 4 vCPUs (AMD EPYC).", "relaxation of the sheet on the film with PET-MAD and D3, 16 runs (198 atoms): 492 to 860 s each on 4 vCPUs (AMD EPYC, Intel Xeon).", "r²SCAN+rVV10 relaxation of the stack in our DFT code, 15 runs (198 atoms): 114 to 372 s each on 16 vCPUs (AMD EPYC, Intel Xeon).", "r²SCAN+rVV10 relaxation of the stack in our DFT code, with no result as it stopped with an error, 2 runs: 229 to 234 s each on 16 vCPUs (AMD EPYC)."]}